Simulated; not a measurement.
{"material": "Na on AlSb(001)", "family": "semiconductors under one contact", "design": {"semiconductor": "AlSb", "face": "(001)", "contact": "Na"}, "name": "Na on AlSb(001)", "semiconductor": "AlSb", "semiconductor_face": "(001)", "contact": "Na", "contact_structure": "bcc", "contact_space_group": "Im-3m", "spin": "none, so any magnetic order is left out", "terminating_element": null, "segregated_element": null, "method": "Periodic cells of alternating semiconductor and contact, each with two interfaces and its own orientation of the contact, which takes the strain. The learned potential PET-MAD chose each cell's endings and arrangement. Our DFT code then relaxed all but the semiconductor's middle in r²SCAN (PAW, 480 eV). A barrier joins r²SCAN's Fermi level to the bulk's HSE06 band edges through the electrostatic potential in that middle, with spin–orbit coupling in the valence edge. It and the interface energy are means of the cell's two interfaces. The interface energy is against the bulk semiconductor and the strained contact, whose strain energy is the learned potential's, at the chemical potentials given, which are in the middle of any range that is left free, and against the pure element for any added atoms. That with no reservoir has each cell at the potentials that favour it least, of those that the two crystals allow. A relaxation has settled once its forces are under 0.12 eV/Å and the next step promises under 0.03 eV, or once they are under 0.35 eV/Å and two steps have gained under 0.03 eV.", "check_against_measurements": {"summary": "The calculated electron barriers were compared with 84 published values, for cleanly laid metals and a few silicides on 16 semiconductors, and their difference between two semiconductors under one contact was 0.42 eV off (root mean square), or 0.38 eV without two partly finished cases. Diamond, SiC, GaN and ZnO were then set aside, as their barriers had been 0.6 to 1.2 eV off in separate checks of changing the contact, and on the other eleven it was 0.30 eV off, against 0.58 eV for predicting none, with barriers that were 0.16 eV too low on average, and nearly 0.4 eV on ZnS, ZnTe and CdTe. The difference between two contacts on one III–V crystal was worse than predicting none, and so was that between two nitrides or other such compounds on Si or Ge. On Ge, counting a later comparison, six of the seven contacts that were calculated under 0.35 eV measure 0.49 to 0.60. The ordered alloys, InAs, GaSb, AlSb, AlP, BP, BAs, BeTe, CdSe, the polar faces of CdS, compound contacts on any of these but Si and Ge, hole barriers, interface energies and the effect of changing the face are unchecked.", "properties": {"electron barrier": {"bar": "missed, with an error in a change of 0.42 eV, against a bar of 0.40 and 1.50 for predicting no change, once two partly finished cases are counted", "least_change_taken_as_resolved": "0.45 eV"}}, "failed": {"a barrier's change between two contacts on one III–V crystal": "an error in a change of 0.22 eV, against a bar of 0.40 and 0.17 for predicting no change", "a barrier's change between two nitrides or other such compounds on Si or Ge": "an error in a change of 0.36 eV, against a bar of 0.40 and 0.26 for predicting no change"}}, "notes": ["every interface is clean and at 0 K; the search lets the outer 3 to 4 Å of each crystal mix, which for a reactive metal can take up most or all of the contact, as that may be only 11 Å thick", "the search is short and can miss the lowest arrangement, and the barriers have no image lowering or band bending", "the k-mesh is shifted to leave out the zone's centre, so states at a band's very edge aren't sampled; a negative barrier means that the Fermi level lies in the band, and its size is rough", "VASP supplied the band edges' small steps from the k-mesh to the true extrema, and the spin–orbit shift"], "caution": "Some of these results are doubtful; see the notes after them.", "electron_barrier_eV": 0.87, "hole_barrier_eV": 0.7, "hse06_band_gap_eV": 1.57, "interface_energy_J_per_m2": -0.87, "interface_energy_with_no_reservoir_J_per_m2": -0.67, "values_are": "means over the cells", "cells_without_a_result": 0, "barrier_standard_error_eV": 0.3, "barrier_standard_error_is": "from these cells' scatter", "chemical_potentials_against_the_elements_eV": {"Al": -0.27, "Sb": -0.27, "Na": 0.0}, "cells": [{"contact_face": "(100)", "contact_strains_percent": [3.5, 3.5], "area_angstrom2": 38.2, "formula": "Al14Na14Sb18", "electron_barrier_eV": 1.18, "hole_barrier_eV": 0.39, "interface_energy_J_per_m2": -1.0, "k_mesh": [4, 4, 1], "largest_force_eV_per_angstrom": 0.03, "relaxation_settled": true, "thickest_mixed_layer_angstrom": 4.0, "contact_atoms": 14, "contact_atoms_over_3.6_angstrom_from_the_semiconductors": 0, "structure_from_the_learned_potential": {"lattice_angstrom": [[4.37, 4.37, 0.0], [-4.37, 4.37, 0.0], [-2.237, 1.967, 38.373]], "species": ["Sb", "Na", "Na", "Na", "Na", "Sb", "Sb", "Al", "Al", "Sb", "Sb", "Al", "Al", "Sb", "Sb", "Al", "Al", "Sb", "Sb", "Al", "Al", "Sb", "Sb", "Al", "Al", "Sb", "Sb", "Al", "Al", "Sb", "Sb", "Al", "Al", "Sb", "Sb", "Na", "Na", "Na", "Na", "Sb", "Na", "Na", "Na", "Na", "Na", "Na"], "cartesian_positions_angstrom": [[0.007, 6.593, -14.765], [2.208, 4.366, -13.211], [-2.189, 4.371, -13.214], [0.004, 6.561, -11.144], [-0.005, 2.19, -10.635], [2.185, 4.369, -10.134], [-2.184, 4.374, -10.135], [-0.0, 4.412, -8.517], [-0.0, 8.704, -8.517], [0.001, 2.188, -6.972], [0.001, 6.558, -6.933], [-2.185, 2.185, -5.408], [2.185, 2.185, -5.408], [-2.185, 4.37, -3.863], [2.185, 4.37, -3.863], [0.0, 0.0, -2.318], [0.0, 4.37, -2.318], [0.0, 2.185, -0.772], [0.0, 6.555, -0.772], [2.185, 6.555, 0.772], [2.185, 2.185, 0.772], [-2.185, 4.37, 2.318], [2.185, 4.37, 2.318], [0.0, 0.0, 3.863], [0.0, 4.37, 3.863], [0.0, 2.185, 5.408], [0.0, 6.555, 5.408], [-2.186, 2.16, 6.958], [2.184, 2.21, 6.959], [2.186, 4.369, 8.539], [-2.185, 4.368, 8.461], [0.053, 8.736, 10.068], [-0.055, 4.367, 10.067], [-0.006, 6.55, 11.684], [0.003, 2.182, 11.682], [2.185, 4.373, 12.178], [-2.19, 4.356, 12.702], [-0.005, 6.555, 14.767], [-0.014, 2.185, 14.761], [-2.217, 4.313, 16.301], [0.003, 2.034, 17.929], [-0.081, 6.407, 17.934], [-2.23, 4.185, 19.534], [2.151, 4.275, 20.377], [-0.018, 2.079, 21.991], [-0.047, 6.426, 21.997]]}, "structure_relaxed_in_r2scan": {"lattice_angstrom": [[4.37, 4.37, 0.0], [-4.37, 4.37, 0.0], [-2.242, 1.964, 38.413]], "species": ["Sb", "Na", "Na", "Na", "Na", "Sb", "Sb", "Al", "Al", "Sb", "Sb", "Al", "Al", "Sb", "Sb", "Al", "Al", "Sb", "Sb", "Al", "Al", "Sb", "Sb", "Al", "Al", "Sb", "Sb", "Al", "Al", "Sb", "Sb", "Al", "Al", "Sb", "Sb", "Na", "Na", "Na", "Na", "Sb", "Na", "Na", "Na", "Na", "Na", "Na"], "cartesian_positions_angstrom": [[0.005, 6.587, -14.688], [2.193, 4.368, -13.182], [-2.186, 4.37, -13.184], [0.003, 6.558, -11.158], [-0.002, 2.187, -10.653], [2.185, 4.371, -10.106], [-2.184, 4.374, -10.106], [0.0, 4.414, -8.506], [0.001, 8.699, -8.506], [0.0, 2.186, -6.971], [0.0, 6.557, -6.928], [-2.185, 2.185, -5.408], [2.185, 2.185, -5.408], [-2.185, 4.37, -3.863], [2.185, 4.37, -3.863], [0.0, 0.0, -2.318], [0.0, 4.37, -2.318], [0.0, 2.185, -0.772], [0.0, 6.555, -0.772], [2.185, 6.555, 0.772], [2.185, 2.185, 0.772], [-2.185, 4.37, 2.318], [2.185, 4.37, 2.318], [0.0, 0.0, 3.863], [0.0, 4.37, 3.863], [0.0, 2.185, 5.408], [0.0, 6.555, 5.408], [-2.185, 2.163, 6.952], [2.185, 2.205, 6.952], [2.185, 4.369, 8.53], [-2.186, 4.368, 8.456], [0.053, 8.737, 10.05], [-0.054, 4.367, 10.05], [-0.004, 6.552, 11.649], [0.002, 2.183, 11.648], [2.184, 4.371, 12.189], [-2.189, 4.361, 12.706], [-0.005, 6.558, 14.723], [-0.008, 2.188, 14.722], [-2.205, 4.328, 16.221], [0.0, 2.034, 17.933], [-0.079, 6.404, 17.936], [-2.224, 4.19, 19.466], [2.155, 4.261, 20.466], [-0.015, 2.072, 22.009], [-0.054, 6.427, 22.012]]}}, {"contact_face": "(110)", "contact_strains_percent": [3.5, -2.4], "area_angstrom2": 76.4, "formula": "Al30Na31Sb36", "electron_barrier_eV": 0.57, "hole_barrier_eV": 1.0, "interface_energy_J_per_m2": -0.73, "rough_electron_barriers_at_the_semiconductors_upper_and_lower_faces_from_the_field_in_its_middle_eV": [0.69, 0.45], "k_mesh": [4, 2, 1], "largest_force_eV_per_angstrom": 0.064, "relaxation_settled": true, "thickest_mixed_layer_angstrom": 3.0, "contact_atoms": 31, "contact_atoms_over_3.6_angstrom_from_the_semiconductors": 7, "structure_from_the_learned_potential": {"lattice_angstrom": [[4.37, 4.37, 0.0], [-8.74, 8.74, 0.0], [2.076, 2.223, 37.018]], "species": ["Sb", "Na", "Sb", "Na", "Sb", "Na", "Sb", "Na", "Al", "Al", "Na", "Al", "Na", "Na", "Sb", "Sb", "Sb", "Sb", "Al", "Al", "Al", "Al", "Sb", "Sb", "Sb", "Sb", "Al", "Al", "Al", "Al", "Sb", "Sb", "Sb", "Sb", "Al", "Al", "Al", "Al", "Sb", "Sb", "Sb", "Sb", "Al", "Al", "Al", "Al", "Sb", "Sb", "Sb", "Sb", "Al", "Al", "Al", "Al", "Sb", "Sb", "Sb", "Sb", "Al", "Al", "Al", "Al", "Sb", "Sb", "Sb", "Sb", "Na", "Na", "Al", "Al", "Al", "Na", "Na", "Sb", "Sb", "Na", "Na", "Sb", "Sb", "Na", "Na", "Na", "Na", "Na", "Na", "Na", "Na", "Na", "Na", "Na", "Na", "Na", "Na", "Na", "Na", "Na", "Na"], "cartesian_positions_angstrom": [[-4.814, 10.832, -13.898], [-2.081, 4.312, -14.013], [-3.908, 6.664, -13.878], [2.051, 4.447, -14.081], [-0.088, 2.007, -13.425], [-2.102, 9.235, -13.38], [0.092, 6.738, -13.389], [-6.614, 8.247, -13.378], [2.095, 2.162, -11.898], [-2.089, 6.587, -11.872], [0.004, 4.367, -11.742], [2.195, 6.547, -11.666], [-3.945, 10.952, -10.802], [-4.798, 6.531, -10.795], [-6.52, 8.896, -10.112], [2.293, 4.345, -10.088], [-2.227, 8.593, -10.098], [-2.286, 4.392, -10.088], [0.002, 4.369, -8.538], [-4.377, 8.742, -8.476], [-8.635, 8.834, -8.48], [-0.104, 8.647, -8.478], [-0.012, 2.232, -6.944], [0.015, 6.506, -6.945], [-4.395, 6.523, -6.982], [-4.344, 10.96, -6.981], [-2.185, 10.925, -5.408], [2.185, 2.185, -5.408], [-2.185, 2.185, -5.408], [-2.185, 6.555, -5.408], [-6.555, 8.74, -3.863], [2.185, 4.37, -3.863], [-2.185, 4.37, -3.863], [-2.185, 8.74, -3.863], [0.0, 8.74, -2.318], [-4.37, 8.74, -2.318], [0.0, 0.0, -2.318], [0.0, 4.37, -2.318], [-4.37, 6.555, -0.772], [-4.37, 10.925, -0.772], [0.0, 2.185, -0.772], [0.0, 6.555, -0.772], [-2.185, 2.185, 0.772], [-2.185, 6.555, 0.772], [-2.185, 10.925, 0.772], [2.185, 2.185, 0.772], [-2.185, 4.37, 2.318], [-2.185, 8.74, 2.318], [-6.555, 8.74, 2.318], [2.185, 4.37, 2.318], [0.0, 0.0, 3.863], [0.0, 4.37, 3.863], [-4.37, 4.37, 3.863], [-4.37, 8.74, 3.863], [0.0, 2.185, 5.408], [0.0, 6.555, 5.408], [-4.37, 6.555, 5.408], [-4.37, 10.925, 5.408], [-2.186, 10.925, 6.907], [2.14, 2.197, 6.956], [-2.186, 2.182, 6.969], [-2.142, 6.537, 6.955], [-6.658, 8.738, 8.494], [-2.084, 8.738, 8.491], [2.215, 4.401, 8.582], [-2.218, 4.334, 8.582], [-4.38, 10.582, 9.193], [-4.359, 6.892, 9.192], [-0.002, 4.368, 10.083], [0.056, 0.231, 10.225], [-0.062, 8.504, 10.226], [-2.731, 8.694, 11.663], [-6.012, 8.774, 11.662], [0.251, 2.316, 11.836], [-0.261, 6.417, 11.834], [-2.196, 4.017, 12.063], [2.186, 4.713, 12.065], [-4.247, 11.458, 12.232], [-4.503, 6.016, 12.231], [-2.788, 7.025, 14.479], [-6.566, 6.552, 14.458], [-6.0, 10.452, 14.452], [-0.406, 0.692, 14.549], [-0.018, 4.37, 14.598], [-3.997, 3.684, 14.544], [-4.37, 8.762, 17.452], [-7.981, 7.969, 17.656], [1.522, 2.912, 17.544], [-2.16, 2.227, 17.674], [-1.483, 5.893, 17.564], [-5.129, 5.201, 17.675], [-6.07, 9.987, 20.513], [-0.739, 0.12, 20.829], [0.116, 4.47, 20.336], [-3.611, 4.21, 20.788], [-2.696, 7.472, 20.539], [-6.582, 6.569, 20.892]]}, "structure_relaxed_in_r2scan": {"lattice_angstrom": [[4.37, 4.37, 0.0], [-8.74, 8.74, 0.0], [2.098, 2.213, 37.088]], "species": ["Sb", "Na", "Sb", "Na", "Sb", "Na", "Sb", "Na", "Al", "Al", "Na", "Al", "Na", "Na", "Sb", "Sb", "Sb", "Sb", "Al", "Al", "Al", "Al", "Sb", "Sb", "Sb", "Sb", "Al", "Al", "Al", "Al", "Sb", "Sb", "Sb", "Sb", "Al", "Al", "Al", "Al", "Sb", "Sb", "Sb", "Sb", "Al", "Al", "Al", "Al", "Sb", "Sb", "Sb", "Sb", "Al", "Al", "Al", "Al", "Sb", "Sb", "Sb", "Sb", "Al", "Al", "Al", "Al", "Sb", "Sb", "Sb", "Sb", "Na", "Na", "Al", "Al", "Al", "Na", "Na", "Sb", "Sb", "Na", "Na", "Sb", "Sb", "Na", "Na", "Na", "Na", "Na", "Na", "Na", "Na", "Na", "Na", "Na", "Na", "Na", "Na", "Na", "Na", "Na", "Na"], "cartesian_positions_angstrom": [[-4.863, 10.842, -13.915], [-2.036, 4.279, -14.104], [-3.864, 6.651, -13.891], [2.0, 4.471, -14.162], [-0.105, 1.972, -13.361], [-2.106, 9.239, -13.442], [0.099, 6.766, -13.334], [-6.612, 8.239, -13.445], [2.095, 2.182, -11.912], [-2.092, 6.561, -11.881], [0.001, 4.363, -11.741], [2.188, 6.547, -11.643], [-3.922, 10.954, -10.884], [-4.82, 6.524, -10.871], [-6.514, 8.894, -10.113], [2.29, 4.342, -10.056], [-2.229, 8.591, -10.099], [-2.287, 4.386, -10.051], [0.001, 4.368, -8.531], [-4.375, 8.742, -8.481], [-8.626, 8.828, -8.486], [-0.111, 8.649, -8.481], [-0.01, 2.227, -6.934], [0.01, 6.508, -6.933], [-4.394, 6.522, -6.968], [-4.347, 10.959, -6.967], [-2.185, 10.925, -5.408], [2.185, 2.185, -5.408], [-2.185, 2.185, -5.408], [-2.185, 6.555, -5.408], [-6.555, 8.74, -3.863], [2.185, 4.37, -3.863], [-2.185, 4.37, -3.863], [-2.185, 8.74, -3.863], [0.0, 8.74, -2.318], [-4.37, 8.74, -2.318], [0.0, 0.0, -2.318], [0.0, 4.37, -2.318], [-4.37, 6.555, -0.772], [-4.37, 10.925, -0.772], [0.0, 2.185, -0.772], [0.0, 6.555, -0.772], [-2.185, 2.185, 0.772], [-2.185, 6.555, 0.772], [-2.185, 10.925, 0.772], [2.185, 2.185, 0.772], [-2.185, 4.37, 2.318], [-2.185, 8.74, 2.318], [-6.555, 8.74, 2.318], [2.185, 4.37, 2.318], [0.0, 0.0, 3.863], [0.0, 4.37, 3.863], [-4.37, 4.37, 3.863], [-4.37, 8.74, 3.863], [0.0, 2.185, 5.408], [0.0, 6.555, 5.408], [-4.37, 6.555, 5.408], [-4.37, 10.925, 5.408], [-2.185, 10.923, 6.918], [2.141, 2.182, 6.966], [-2.185, 2.183, 6.978], [-2.141, 6.554, 6.966], [-6.655, 8.732, 8.501], [-2.087, 8.744, 8.501], [2.215, 4.388, 8.558], [-2.218, 4.347, 8.558], [-4.383, 10.562, 9.267], [-4.358, 6.911, 9.266], [-0.002, 4.367, 10.061], [0.038, 0.228, 10.229], [-0.042, 8.506, 10.23], [-2.734, 8.695, 11.706], [-6.009, 8.773, 11.702], [0.266, 2.323, 11.778], [-0.271, 6.409, 11.778], [-2.184, 3.996, 12.089], [2.177, 4.735, 12.086], [-4.245, 11.498, 12.236], [-4.502, 5.976, 12.237], [-2.82, 6.986, 14.51], [-6.565, 6.551, 14.471], [-5.958, 10.487, 14.484], [-0.354, 0.68, 14.553], [-0.012, 4.374, 14.605], [-4.043, 3.688, 14.554], [-4.364, 8.767, 17.465], [-7.973, 7.97, 17.673], [1.519, 2.896, 17.545], [-2.15, 2.223, 17.709], [-1.476, 5.902, 17.571], [-5.121, 5.199, 17.694], [-6.116, 9.943, 20.488], [-0.752, 0.092, 20.83], [0.096, 4.442, 20.264], [-3.588, 4.243, 20.817], [-2.665, 7.527, 20.52], [-6.586, 6.56, 20.905]]}}], "notes_on_the_results": {"notes": ["in cells 1 and 2 the two interfaces together are rich in the semiconductor's anions, as the search could choose among a face's endings and add atoms; a real contact with fewer to draw on could have another barrier", "in cell 1 none of the contact's atoms is clear of the semiconductor's, so the Fermi level is the reacted layer's, which needn't be a metal", "in all of its cells the two crystals have mixed, so the interface isn't abrupt: the barrier there is that of the mixed layer found, and not of the contact's own crystal and face, and the interface energy includes the heat of that reaction, as far as this thin cell and short search let it go", "the search could add or remove atoms at the chemical potentials given, as if from a reservoir, and the interface energy includes what that gained; had the two crystals been their only source, with pure elements left over, the same cells would give −0.67 J/m², or less if those elements reacted in turn"]}, "run_times": ["structure search with the learned potential PET-MAD, 2 runs (46 to 97 atoms): 294 to 465 s each on 16 vCPUs (AMD EPYC).", "r²SCAN relaxation in our DFT code, 2 runs (46 to 97 atoms): 25 to 101 s each on 16 vCPUs (AMD EPYC, Intel Xeon).", "r²SCAN single point in our DFT code (46 atoms): 47 s on 16 vCPUs (AMD EPYC).", "r²SCAN single point in our DFT code (97 atoms): 95 s on 16 vCPUs (Intel Xeon)."]}